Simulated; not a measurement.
{"formula": "ScAl2", "space_group": "Cmmm", "property": "relaxed structure and formation energy", "method": {"name": "r²SCAN", "program": "dft", "known_error": "On alloys and other crystals with few anions or none in our tests, it missed measured formation enthalpies by 0.05 eV per atom and volumes by 1.5% on average. Its competing phases and elements may have used any of our builds. Put on one zero, their energies agreed within 0.13 meV per atom in nine of ten, but about one magnetic run in fifty ended in another state."}, "notes": ["A learned potential took the relaxation's first steps, and DFT finished it. No distortion of lower symmetry was looked for, except any that an order of spins or orbitals brings, so the crystal may be unstable against one.", "The hull is built from a list of measured and predicted phases of these elements, in the same method. Most of those were relaxed by a learned potential and then loosely by DFT, which in a few left the potential's cell as it was.", "In our tests the cohesive energies of 22 transition metals missed by 0.4 eV per atom on average, and a compound carries its elements' errors in proportion.", "The states at the Fermi level are averaged over about 0.1 eV.", "A label such as Al1 counts that element's sites, in the structure's order.", "The formation energy is relative to hcp Sc (ferromagnetic in r²SCAN, unlike the real metal; the moments lower that metal by about 40 meV per Sc atom) and fcc Al."], "values": {"formation_energy_eV_per_atom": -0.461, "energy_above_hull_meV_per_atom": 69, "cohesive_energy_eV_per_atom": 4.2, "band_gap_eV": 0.0, "states_at_fermi_level_per_eV_per_atom": 0.46, "unenhanced_sommerfeld_coefficient_mJ_per_K2_per_mol_of_atoms": 1.08, "density_g_per_cm3": 3.04, "volume_Å3_per_atom": 18.03, "magnetic_order": "none", "dimensions_of_bonding": 3, "is_polar": false, "nearest_neighbours_Å": {"Sc–Al": 2.85, "Al–Al": 2.88}, "neighbours": {"Sc": "10 Al at 2.85 to 3.02 Å and 2 Sc at 3.14 Å [cuboctahedron]", "Al1": "4 Sc at 2.85 Å and 8 Al (4 at 2.93 and 4 at 2.99 Å) [cuboctahedron]", "Al2": "4 Sc at 2.86 Å and 8 Al (4 at 2.93 and 4 at 2.98 Å) [cuboctahedron]", "Al3": "6 Al (2 at 2.88, 2 at 2.98 and 2 at 2.99 Å) and 6 Sc (4 at 2.94 and 2 at 3.02 Å) [cuboctahedron]"}, "lowest_mixture_of_other_formulas": [{"formula": "ScAl3", "space_group": "Pm-3m", "share_of_atoms": 0.667, "formation_energy_eV_per_atom": -0.481, "structure_is_from": "the Materials Project"}, {"formula": "ScAl", "space_group": "Pbam", "share_of_atoms": 0.333, "formation_energy_eV_per_atom": -0.479, "structure_is_from": "OQMD"}], "energy_above_that_mixture_meV_per_atom": 19}, "measured": ["Measured on Al2Sc (C15 (Cu2Mg type), Fd-3m): band gap 0 eV (a metal, no gap).", "Measured on ScAl2 (Fd-3m): density 3.017 g/cm³ (X-ray density).", "Measured on ScAl2 (Fd-3m): formation enthalpy -141.6 kJ/mol, or -0.4892 eV/atom (reaction calorimetry).", "Measured on ScAl2 (Fd-3m): formation enthalpy -141.6 kJ/mol (reaction calorimetry)."], "structure": {"cell": {"a": 4.129, "b": 12.606, "c": 4.157}, "sites": [["Sc", "4i", 0, 0.3438, 0], ["Al", "2a", 0, 0, 0], ["Al", "2c", 0.5, 0, 0.5], ["Al", "4j", 0, 0.1705, 0.5]], "relaxed_in": "r²SCAN", "before_relaxation": {"source": "a calculated one from the Alexandria database", "space_group": "Cmmm", "cell": {"a": 4.137, "b": 12.676, "c": 4.165}, "sites": [["Sc", "4i", 0, 0.3439, 0], ["Al", "2a", 0, 0, 0], ["Al", "2c", 0.5, 0, 0.5], ["Al", "4j", 0, 0.1707, 0.5]]}}, "notes_on_the_results": {"notes": ["The crystal lies 69 meV per atom above another structure of this formula, one from the Materials Project in space group Fd-3m. That structure has a formation energy of −0.530 eV per atom and 18.0 Å³ per atom, and is listed with 6 atoms in its primitive cell. On its own mesh of k-points, that structure's gap is zero in r²SCAN. The Materials Project or the COD lists a sample in that space group.", "The relaxed crystal is itself among the listed phases, one built by analogy with a form of ScGa₂.", "No lower state came from starting with parallel or opposed spins."]}, "run_times": {"relaxation_and_ground_state": ["The learned potential PET-MAD, first guess at the structure, which DFT may not use (6 atoms): 11 s on 4 vCPUs (Intel Xeon).", "r²SCAN single point, 10 runs: from 8 s (6 atoms, 288 k-points, light settings) to 16 s (6 atoms, 288 k-points, spin-polarised, light settings) on 4 vCPUs (Intel Xeon), summing to 2.0 min.", "r²SCAN single point (12 atoms, 144 k-points, spin-polarised, light settings): 5 s on 16 vCPUs (Intel Xeon).", "r²SCAN relaxation (6 atoms, 324 k-points, 5 steps): 27 s on 4 vCPUs (Intel Xeon).", "r²SCAN single point with band energies (6 atoms, 400 k-points, bands at 318 k-points): 10 s on 16 vCPUs (Intel Xeon).", "Together these used 15 vCPU-minutes."]}}